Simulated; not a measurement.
{"formula": "Ca3Ti2O7", "space_group": "I4/mmm", "property": "band gap under pressure", "method": {"name": "r²SCAN, from cells of slightly less and more volume with the shape and atoms relaxed, at 0 K", "program": "dft", "known_error": "In our tests of r²SCAN on nine mostly stiff crystals without moments, the gap's dE/d ln V was on average 1.0 eV from the measured one and its dE/dP 7 meV per GPa, though a soft crystal's error per GPa can be many times that."}, "notes": ["The remaining notes are on the crystal's structure and ground state.", "The gap in r²SCAN is typically 20 to 30% too narrow, by our tests."], "caution": "Some of these results are doubtful; see the notes after them.", "values": {"gap_slope_with_pressure_meV_per_GPa": 9.7, "gap_slope_with_log_volume_eV": -1.62, "least_direct_gap_slope_with_log_volume_eV": -0.9, "hydrostatic_bulk_modulus_GPa": 167}, "structure": {"cell": {"a": 3.842, "c": 19.48}, "sites": [["Ca", "2a", 0, 0, 0], ["Ca", "4e", 0, 0, 0.1851], ["Ti", "4e", 0, 0, 0.3993], ["O", "2b", 0, 0, 0.5], ["O", "4e", 0, 0, 0.3003], ["O", "8g", 0, 0.5, 0.0987]], "relaxed_in": "r²SCAN", "starting_structure": "a guess, made by putting other elements into another crystal's structure, and relaxing or resizing it with learned potentials"}, "ground_state": {"method": "r²SCAN", "program": "dft", "energy_above_hull_meV_per_atom": 47, "band_gap_eV": 2.3, "magnetic_order": "none"}, "notes_on_the_results": {"notes": ["With 2% less and more volume (steps of 0.02 in ln V), and the shape and atoms relaxed, the pressure changes by +3.50 and −3.20 GPa, which is a bulk modulus of 167 GPa. Each 1% of volume changes a by 0.34% and c by 0.33%.", "The r²SCAN gap changes by +32 meV when squeezed and by −33 meV when stretched, so dE/d ln V is −1.62 eV and dE/dP is 9.7 meV per GPa.", "The least direct gap changes by +17 meV when squeezed and by −19 meV when stretched, so its dE/d ln V is −0.90 eV and its dE/dP is 5.3 meV per GPa.", "A slope of under 1 eV in the volume is within the method's error, so even its sign is unsure.", "The remaining notes are on the crystal's structure and ground state.", "Another structure of this formula, one from the Materials Project in space group Cmc2_1, lies 36 meV per atom below the crystal."]}, "run_times": {"this_property": ["r²SCAN relaxation in a fixed cell, 5 runs (12 atoms, 256 k-points): from 5 s (2 steps) to 11 s (4 steps) on 16 vCPUs (AMD EPYC), summing to 39 s.", "r²SCAN single point with band energies, 3 runs (12 atoms, 72 k-points, bands at 29 k-points): 10 s each on 4 vCPUs (AMD EPYC), summing to 30 s.", "Together these used 12 vCPU-minutes."]}}